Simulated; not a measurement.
{"formula": "CoRhIr2", "space_group": "Cm", "property": "plasma frequency and Fermi velocity", "method": {"name": "r²SCAN", "program": "The DFT code and BoltzTraP2 26.3.1", "known_error": "In our tests on 28 metals, its plasma frequencies missed the measured ones by 13% in the median and were mostly too high, most of all in the magnets Fe and FeSn, at 1.7 and 2.6 times the measured."}, "notes": ["BoltzTraP2 interpolated the bands from 14749 irreducible k-points. The sums over the Fermi surface are at 300 K, without spin–orbit coupling. The plasma frequency is Drude's, unscreened. All electrons are taken to have one mean free path λ, which isn't calculated. Correlations that make electrons heavier are left out.", "These are the figures of the magnetic order that is given, and can change much with that order.", "The remaining notes are on the crystal's structure and ground state.", "r²SCAN puts the magnetic metals Cr, Fe and Co too low in energy beside many of their compounds, so one that has been made can seem unstable, most of all where that element is among its competing phases.", "r²SCAN can give a metal moments that are too large, or that the real one lacks, and can choose the wrong order."], "values": {"plasma_frequency_eV": 4.93, "rms_fermi_velocity_1e5_m_per_s": 3.75, "resistivity_times_mean_free_path_1e-16_ohm_m2": 8.45, "lowest_plasma_frequency_eV": 3.25, "highest_plasma_frequency_eV": 6.63, "resistivity_times_mean_free_path_along_best_axis_1e-16_ohm_m2": 4.93, "resistivity_times_mean_free_path_along_worst_axis_1e-16_ohm_m2": 15.6}, "structure": {"cell": {"a": 8.821, "b": 2.685, "c": 4.597, "beta": 100.29}, "sites": [["Co", "2a", 0, 0, 0], ["Rh", "2a", 0.2497, 0, 0.7592], ["Ir", "2a", 0.4975, 0, 0.497], ["Ir", "2a", 0.7483, 0, 0.2543]], "relaxed_in": "r²SCAN", "starting_structure": "a calculated one from the Alexandria database"}, "ground_state": {"method": "r²SCAN", "program": "dft", "energy_above_hull_meV_per_atom": 27, "magnetic_order": "antiferromagnetic"}, "notes_on_the_results": {"notes": ["The plasma frequency is 6.63 eV along b, 4.27 at 3° from the normal to the ab plane and 3.25 at 3° from a, with a root mean square of 4.93. On their own k-mesh, these sums have 0.88 states per eV and atom at the Fermi level.", "The resistivity times λ is 4.93 × 10⁻¹⁶ Ω m² along b, 11.4 normal to the ab plane and 15.6 along a, with a harmonic mean of 8.45."]}, "run_times": {"this_property": ["r²SCAN single point with band energies, 79 runs (16 atoms, 1,080 k-points, spin-polarised): from 2.5 min (bands at 104 k-points) to 11 min (bands at 320 k-points) on 16 vCPUs (Intel Xeon), summing to 5.7 h.", "BoltzTraP2, band interpolation and Boltzmann transport, 4 runs (16 atoms): from 8 s (40 bands, 270 irreducible k-points) to 23 s (42 bands, 1,908 irreducible k-points) on 4 vCPUs (AMD EPYC), summing to 61 s.", "BoltzTraP2, band interpolation and Boltzmann transport, 2 runs (16 atoms, 42 bands): 82 s (5,220 irreducible k-points) and 13 min (14,749 irreducible k-points) on 32 vCPUs (AMD EPYC).", "Together these used 99 vCPU-hours."]}}